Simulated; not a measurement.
{"formula": "Y4Zr3O12", "space_group": "P1", "property": "piezoelectric response", "method": {"name": "r²SCAN, from the Berry phases and stresses of strained cells, the Born charges and the vibrations at Γ, at 0 K", "program": "dft", "known_error": "In our tests of r²SCAN on three crystals like wurtzite, d₃₃ was 2 to 20% from the measured one, and a soft crystal's coefficients, or those whose electrons' and atoms' parts largely cancel, can be much further off."}, "notes": ["The coefficients are the independent ones of one domain, in Voigt's notation, with x along a and y in the plane of a and b. e is for a held strain, and d for a free crystal. Both change sign in the inverted crystal.", "The remaining notes are on the crystal's structure and ground state.", "The gap in r²SCAN is typically 20 to 30% too narrow, by our tests."], "caution": "The crystal's structure or ground state is in some doubt; see the notes after the results.", "values": {"largest_longitudinal_e_C_per_m2": 0.91, "largest_longitudinal_d_pC_per_N": 5.5, "largest_shear_d_pC_per_N": 7.9, "size_of_hydrostatic_d_pC_per_N": 3.0, "largest_longitudinal_g_mV_m_per_N": 26.6, "largest_thickness_coupling_k2_percent": 1.6, "largest_shear_thickness_coupling_k2_percent": 1.7, "largest_clamped_film_e31f_C_per_m2": 0.73, "largest_harvesting_figure_GPa": 2.6, "e_C_per_m2": {"e11": 0.08, "e12": 0.2, "e13": 0.02, "e14": -0.02, "e15": -0.06, "e16": -0.11, "e21": 0.0, "e22": 0.62, "e23": 0.29, "e24": -0.15, "e25": -0.07, "e26": -0.06, "e31": -0.05, "e32": -0.67, "e33": -0.12, "e34": 0.13, "e35": 0.25, "e36": 0.21}, "d_pC_per_N": {"d11": -0.1, "d12": 1.2, "d13": -0.4, "d14": -0.4, "d15": -0.4, "d16": -1.2, "d21": -2.0, "d22": 3.8, "d23": 0.3, "d24": -2.4, "d25": -0.3, "d26": -0.7, "d31": 1.5, "d32": -4.2, "d33": 0.7, "d34": 2.2, "d35": 2.1, "d36": 2.4}}, "structure": {"cell": {"a": 6.373, "b": 6.394, "c": 6.392, "alpha": 98.85, "beta": 99.26, "gamma": 99.69}, "sites": [["Y", "1a", 0, 0, 0], ["Y", "1a", 0.0912, 0.2527, 0.5551], ["Y", "1a", 0.3928, 0.7812, 0.7246], ["Y", "1a", 0.5581, 0.0796, 0.2558], ["Zr", "1a", 0.3122, 0.5295, 0.1651], ["Zr", "1a", 0.7021, 0.3934, 0.8627], ["Zr", "1a", 0.8401, 0.7004, 0.4696], ["O", "1a", 0.0188, 0.3544, 0.954], ["O", "1a", 0.106, 0.9509, 0.679], ["O", "1a", 0.1141, 0.5733, 0.4223], ["O", "1a", 0.2724, 0.2283, 0.2738], ["O", "1a", 0.2769, 0.8077, 0.0493], ["O", "1a", 0.3815, 0.4461, 0.8044], ["O", "1a", 0.5209, 0.783, 0.4239], ["O", "1a", 0.6262, 0.0795, 0.9188], ["O", "1a", 0.6447, 0.4837, 0.1815], ["O", "1a", 0.7534, 0.3165, 0.5493], ["O", "1a", 0.7715, 0.7043, 0.7838], ["O", "1a", 0.8764, 0.9546, 0.2981]], "relaxed_in": "r²SCAN", "starting_structure": "a calculated one from the Materials Project"}, "ground_state": {"method": "r²SCAN", "program": "dft", "energy_above_hull_meV_per_atom": 7, "magnetic_order": "none"}, "notes_on_the_results": {"notes": ["Elastic constants, with the atoms free and no field: C₁₁ = 296, C₁₂ = 139, C₁₃ = 134, C₂₂ = 235, C₂₃ = 123, C₃₃ = 271, C₄₄ = 90.0, C₅₅ = 89.5 and C₆₆ = 93.1 GPa, among others.", "The longitudinal e is largest in size along (x, y, z) = (0.00, −0.88, 0.48), at −0.91 C/m². Of that, 0.00 comes from the electrons with the atoms held, and −0.91 from the atoms' shifts, to which the vibration at 124 cm⁻¹ (48% Zr, 31% Y and 21% O, by kinetic energy) gives −0.48.", "A plate's most nearly longitudinal thickness vibration has a coupling k² of up to 1.6%, with the plate's normal along (x, y, z) = (0.00, −0.92, 0.39). Along it, the static permittivity with the cell held is 22.6, and the stiffness against stretching is 239 GPa. A shear thickness vibration's k² is up to 1.7%, with the normal along (x, y, z) = (0.47, −0.57, 0.68). Its motion is along (x, y, z) = (0.53, 0.83, 0.20), with an e of 0.47 C/m² in size and a stiffness at zero field of 70.7 GPa. The static permittivity along that normal is 21.1.", "In a film that its substrate holds in the plane, the transverse coefficient e₃₁,f, which is the charge on its faces for a stretch in the plane, is up to 0.73 C/m² in size, with the film's normal along (x, y, z) = (−0.32, −0.32, 0.89). With that normal, e₃₁,f is −0.73 C/m² for a stretch along (x, y, z) = (−0.38, 0.91, 0.19), against +0.42 for one across that. Of the −0.73, −0.02 comes from the electrons with the atoms held, and −0.71 from the atoms' shifts, to which the vibration at 107 cm⁻¹ (44% Zr, 32% Y and 24% O, by kinetic energy) gives −0.98. The harvesting figure e₃₁,f²/ε is up to 2.6 GPa, with the normal along (x, y, z) = (−0.27, −0.27, 0.92), where the film's relative permittivity is 23.3.", "In size, the largest longitudinal d is 5.5 pC/N, along (x, y, z) = (0.00, −0.91, 0.42). The largest voltage coefficient g of a plate with electrodes on its faces, which is d over the free crystal's permittivity, both along its normal, is 26.6 mV m/N, along (x, y, z) = (0.00, −0.92, 0.39). The largest shear coefficient of any cut is 7.9 pC/N in size, with the field along (x, y, z) = (−0.42, −0.23, 0.88), and the shear in the plane normal to the field. The hydrostatic coefficient, which is the polarisation that an equal pressure on all sides gives, is 3.0 pC/N in size.", "The remaining notes are on the crystal's structure and ground state.", "The crystal lies 7 meV per atom above another structure of this formula, one from the Materials Project in space group P-1."]}, "run_times": {"this_property": ["r²SCAN DFPT Γ-point phonons, permittivity and Born charges with their ground state (19 atoms, 48 k-points, further k-points of its own for the field's response): 65 s on 16 vCPUs (AMD EPYC).", "r²SCAN single point with Berry-phase polarisation, 10 runs (19 atoms, 4×4×4 k-mesh): 23 to 25 s each on 4 vCPUs (AMD EPYC), summing to 4.0 min.", "r²SCAN single point with Berry-phase polarisation, 3 runs (19 atoms, 4×4×4 k-mesh): 11 to 12 s each on 16 vCPUs (AMD EPYC), summing to 34 s.", "Together these used 42 vCPU-minutes."]}}